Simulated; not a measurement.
{"formula": "NaAgC5O5·2H2O", "space_group": "Pbcm", "property": "spin–orbit splittings at the band edges", "method": {"name": "r²SCAN with spin–orbit coupling", "program": "dft", "known_error": "In our tests on 11 semiconductors with no atom heavier than tellurium, r²SCAN's split-off energies were typically 5% under the measured ones (in Carrier and Wei, arXiv:cond-mat/0403409), while its gaps are usually too narrow, and its spin splittings have had only one test against measurement (Sakano et al., arXiv:1205.3005)."}, "notes": ["The bands, and so the gap, were made self-consistent with spin–orbit coupling, with no atom moved.", "The crystal has an inversion, which with time reversal keeps every level twofold, so no band's spins are split.", "Coordinates of k are in the reciprocal axes of the conventional cell.", "The remaining notes are on the crystal's structure and ground state.", "r²SCAN+rVV10 puts Cu's and Ag's filled d levels too high, so such a compound's gap is typically 0.8 to 1.5 eV too narrow, and can close."], "caution": "The crystal's structure or ground state is in some doubt; see the notes after the results.", "structure": {"cell": {"a": 8.726, "b": 5.948, "c": 14.457}, "sites": [["Na", "4c", 0.0826, 0.25, 0], ["Ag", "4c", 0.5265, 0.25, 0], ["H", "8e", 0.0263, 0.5526, 0.1521], ["H", "8e", 0.1927, 0.6002, 0.1198], ["C", "4d", 0.2292, 0.0792, 0.25], ["C", "8e", 0.3288, 0.0969, 0.1683], ["C", "8e", 0.4879, 0.1135, 0.1998], ["O", "4d", 0.0887, 0.0512, 0.25], ["O", "8e", 0.0914, 0.5623, 0.097], ["O", "8e", 0.2897, 0.0954, 0.0858], ["O", "8e", 0.4001, 0.6257, 0.1458]], "relaxed_in": "r²SCAN+rVV10", "starting_structure": "a measured one from the Crystallography Open Database"}, "values": {"r²SCAN_gap_without_the_coupling_eV": 1.7, "r²SCAN_gap_with_the_coupling_eV": 1.68, "valence_top_at": "zone-boundary point k = (0.5, 0, 0)", "conduction_bottom_at": "Γ", "valence_spin_splitting_meV": 0, "valence_spin_splitting_coefficient_α_eV_Å": 0, "conduction_spin_splitting_meV": 0, "conduction_spin_splitting_coefficient_α_eV_Å": 0}, "ground_state": {"method": "r²SCAN+rVV10", "program": "dft", "energy_above_hull_meV_per_atom": 208, "magnetic_order": "none"}, "notes_on_the_results": {"notes": ["Without the coupling, neither edge is a threefold level that lies clear of the other bands, so no split-off energy is given.", "The remaining notes are on the crystal's structure and ground state.", "Its volume ends 6% smaller than in the measured structure from which it began."]}, "run_times": {"this_property": ["r²SCAN single point (72 atoms, 12 k-points): 22 s on 4 vCPUs (AMD EPYC).", "r²SCAN single point (72 atoms, 60 k-points): 17 s on 16 vCPUs (AMD EPYC).", "r²SCAN single point with band energies, 2 runs (72 atoms, 12 k-points): 31 s (bands at 38 k-points) and 48 s (bands at 81 k-points) on 16 vCPUs (AMD EPYC).", "r²SCAN+SOC single point with band energies (72 atoms, 12 k-points, with a search for the band edges over many further k-points): 38 s on 16 vCPUs (AMD EPYC).", "Together these used 37 vCPU-minutes."]}}